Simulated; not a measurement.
{"formula": "Mg14CoMnO16", "space_group": "P4/mmm", "property": "vacancy", "of": {"defect": "O vacancy", "site": ["O", "1a", 0, 0, 0], "charge": 0}, "method": {"name": "r²SCAN+U (U = 2.3 eV on Co and 1.7 eV on Mn) supercell, relaxed in a fixed cell", "program": "dft", "known_error": ""}, "notes": ["It is in an antiferromagnetic supercell of 128 atoms that repeats every 12.0 Å.", "With a U, the energy of elemental O has a shift that is fitted to measured formation enthalpies.", "In the compound the chemical potential of O is at most its element's, and wherever it is lower, the vacancy costs less by as much.", "Only the neutral defect was calculated, though in a crystal with a gap a charged one may cost less.", "An element's sites are numbered in the order in which the structure lists them.", "The remaining notes are on the crystal's structure and ground state.", "In our tests on oxides, the gap in r²SCAN with a U missed measured ones by 0.5 eV on average, and was about as often too wide as too narrow.", "r²SCAN+U can choose the wrong magnetic order, or give one to a crystal that really has none."], "caution": "Some of these results are doubtful; see the notes after them.", "structure": {"cell": {"a": 8.454, "c": 4.227}, "sites": [["Mg", "2e", 0, 0.5, 0.5], ["Mg", "4k", 0.2488, 0.2488, 0.5], ["Mg", "4l", 0.2497, 0, 0], ["Mg", "4n", 0.2477, 0.5, 0], ["Co", "1b", 0, 0, 0.5], ["Mn", "1d", 0.5, 0.5, 0.5], ["O", "1a", 0, 0, 0], ["O", "1c", 0.5, 0.5, 0], ["O", "2f", 0, 0.5, 0], ["O", "4j", 0.2499, 0.2499, 0], ["O", "4m", 0.2519, 0, 0.5], ["O", "4o", 0.2428, 0.5, 0.5]], "relaxed_in": "r²SCAN+U (U = 2.3 eV on Co and 1.7 eV on Mn)", "starting_structure": "a calculated one from the Materials Project"}, "values": {"formation_energy_with_its_atom_put_in_its_element_eV": 6.36, "element_as": "O₂'s fitted energy", "change_of_net_moment_muB": 0.0}, "ground_state": {"method": "r²SCAN+U", "program": "dft", "energy_above_hull_meV_per_atom": 9, "magnetic_order": "antiferromagnetic"}, "notes_on_the_results": {"notes": ["Of the sites that DFT relaxed, the cheapest is O1.", "Relaxing moves the nearest atoms: 4 Mg by 0.04 Å outwards; 2 Co by 0.13 Å inwards.", "The crystal's gap in r²SCAN+U is 2.32 eV, and the vacancy leaves no level deep in it, and no free electrons or holes. Its filled levels lie up to about 0.3 eV above the valence band, so any electrons that it frees lie there or lower.", "Taken as a simple anion's, the vacancy frees two electrons. A U can hold them on single atoms, so relaxations were started with them on chosen atoms, and with none chosen. In the lowest, no single atom with a U takes up much of them. Every start ended in that state. Other placements may be lower.", "A learned potential (PET-OMat) gave DFT its first guesses, and found no other low minimum by pushing the atoms around this vacancy. Also relaxed: O2, 0.21 eV higher (its largest move is Mn's 0.14 Å and its highest filled level lies about 0.8 eV above the valence band); O5, 0.55 eV higher (its largest move is Co's 0.18 Å and its highest filled level lies about 0.7 eV above the valence band); O6, 0.70 eV higher (its largest move is Mn's 0.15 Å and its highest filled level lies about 1.0 eV above the valence band). Further sites were relaxed only with that potential, which puts O3, O4 and another O4 higher, though it can misrank them.", "The remaining notes are on the crystal's structure and ground state.", "The lowest calculated mixture of competing phases rests on the fitted energy of Co, with which that metal's compounds are usually off by 0.1 eV for each of its atoms, and seldom by over 0.3. Alloys and other metal-rich compounds of Co are left out in r²SCAN+U, and one of them might lower the mixture."]}, "run_times": {"this_property": ["The learned potential PET-OMat, relaxations of a supercell with a vacancy (127 atoms, 7 defect positions): 46 s on 16 vCPUs (Intel Xeon).", "r²SCAN+U relaxation in a fixed cell, 11 runs (6 k-points, spin-polarised): from 93 s (127 atoms, 4 steps) to 5.8 min (127 atoms, 6 steps) on 16 vCPUs, summing to 29 min.", "r²SCAN+U single point, 5 runs (spin-polarised): from 15 s (64 atoms, 12 k-points) to 1.8 min (127 atoms, 16 k-points) on 16 vCPUs, summing to 5.5 min.", "Together these used 9.4 vCPU-hours.", "Its runs, timed or not, include those on the perfect crystal, but not any shared ones behind its element's energy."]}}